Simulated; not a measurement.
{"formula": "Ca2ScPuO6", "space_group": "P2_1/c", "property": "effective masses", "method": {"name": "r²SCAN without spin–orbit coupling or phonons, as the bare bands' conductivity masses, averaged over each edge's carriers at 300 K", "program": "The DFT code and BoltzTraP2 26.3.1"}, "notes": ["A carrier's mass is the harmonic mean over directions.", "The distance to the next band is the least at one k-point, among the states within 0.1 eV of the edge.", "A density-of-states mass is that of one band with both spins which would hold as many carriers.", "The moments are held in their order, which a real crystal may have lost at 300 K. Another order, even of nearly the same energy, can halve or double a heavy mass.", "Values are capped at 50 mₑ. A heavier mass is only rough, and the interpolation's noise can make it far too light.", "In reality an actinide's 5f bands are much changed by spin–orbit coupling and by correlation, which are left out, so the figures for any edge that is made of them are only a rough guide.", "Coordinates of k are in the reciprocal axes of the conventional cell.", "The remaining notes are on the crystal's structure and ground state.", "A partly filled 5f shell has several states in r²SCAN, and a calculation can end in one that is up to 0.1 eV per atom above the lowest, with another gap and another ranking of the magnetic orders.", "r²SCAN puts the filled 5f levels of plutonium too high and the empty ones too low, so the real gap may be much wider than r²SCAN's, as it was by 1.5 to 2 eV in our tests of three dioxides.", "r²SCAN can choose the wrong magnetic order, or give one to a crystal that really has none."], "caution": "Some of these results are doubtful; see the notes after them.", "structure": {"cell": {"a": 5.608, "b": 5.809, "c": 9.807, "beta": 124.52}, "sites": [["Ca", "4e", 0.2342, 0.0543, 0.7494], ["Sc", "2a", 0, 0, 0], ["Pu", "2d", 0.5, 0, 0.5], ["O", "4e", 0.1359, 0.2, 0.4398], ["O", "4e", 0.2408, 0.699, 0.4389], ["O", "4e", 0.3618, 0.0475, 0.2479]], "relaxed_in": "r²SCAN", "starting_structure": "a calculated one from the Alexandria database"}, "values": {"electron_mass_mₑ": "over 50", "electron_masses_by_direction_mₑ": {"at 10° from a": "over 50", "along b": "over 50", "at 10° from the normal to the ab plane": "over 50"}, "electron_density_of_states_mass_mₑ": 21, "effective_density_of_conduction_states_at_300_K_per_cm3": 2.4e+21, "conduction_bottom_at": "zone-boundary point k = (0.5, 0, 0)", "distance_to_the_next_conduction_band_of_its_spin_eV": 0.0, "distance_to_the_conduction_bottom_of_the_other_spin_eV": 0.39, "hole_mass_mₑ": 7.4, "hole_masses_by_direction_mₑ": {"at 25° from [101]": 4.6, "along b": 7.3, "at 11° from [10−1]": 20}, "hole_density_of_states_mass_mₑ": 6.7, "effective_density_of_valence_states_at_300_K_per_cm3": 4.3e+20, "valence_top_at": "near k = (0.27, 0, −0.67)", "distance_to_the_next_valence_band_of_its_spin_eV": 0.0, "distance_to_the_valence_top_of_the_other_spin_eV": 1.05}, "ground_state": {"method": "r²SCAN", "program": "dft", "energy_above_hull_meV_per_atom": 21, "magnetic_order": "ferromagnetic", "kind_of_order_is_decided_in_this_method": false}, "notes_on_the_results": {"notes": ["Electrons, whose edge lies at the zone-boundary point k = (0.5, 0, 0): 130 mₑ at 10° from a, 160 along b and 390 at 10° from the normal to the ab plane, with a harmonic mean of 180. Their density-of-states mass, that of one band with both spins which would hold as many carriers as all their valleys do, is 21.1 mₑ. At the edge's own wavevector, the next band of its spin lies 0.03 eV higher. Among the states within 0.1 eV of the edge, that vertical distance falls to zero. The other spin's edge lies about 0.39 eV higher.", "The valence band comes within 0.02 eV of its top at the zone-boundary point k = (0.5, 0, 0) too.", "The gap of these bands, 1.29 eV, is well under HSE06's, 3.12, so their edges may be other states than the real ones, or have other shapes.", "The remaining notes are on the crystal's structure and ground state.", "The ground state's moments on plutonium are the spins alone, without the orbital moments that spin–orbit coupling brings. The real moments on plutonium, and their order, may be quite different, or they may vanish.", "The magnetic order is undecided, since the lowest states are too close to rank with confidence."], "on_the_method": {"known_error": "We have no test on magnets or on bands as narrow as its electrons' and holes', whose masses depend strongly on the functional, and whose real carriers often hop as small polarons."}}, "run_times": {"this_property": ["r²SCAN single point with band energies, 6 runs (20 atoms, 160 k-points, spin-polarised): from 57 s (bands at 63 k-points) to 4.5 min (bands at 320 k-points) on 16 vCPUs, summing to 18 min.", "BoltzTraP2, band interpolation and Boltzmann transport (20 atoms, 11 bands, 578 irreducible k-points): 8 s on 4 vCPUs (AMD EPYC).", "Together these used 4.8 vCPU-hours."]}}